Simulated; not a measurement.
{"material": "amorphous Si₁₅Ge₅Te₄₅S₃₅", "nominal_atomic_percent": {"Ge": 5.0, "S": 35.0, "Si": 15.0, "Te": 45.0}, "how_its_cells_were_made": "A learned potential (a NEP) cooled 6 melts of about 100 atoms (starting temperature 1200 K) at 0.7 K/ps, under 0.3 GPa, and another, PET-MAD, annealed them. VASP, in r²SCAN+rVV10 without spin, then relaxed each glass's atoms and volume at 0 K. The melts were cooled under a load, which was chosen to bring six trial glasses near their measured densities. So fast a quench leaves more disorder than a real glass has, and the composition may really crystallise or unmix.", "caution": "Some of these results are doubtful; see the notes after them.", "cell": "Number 3 of 6. One cell's values scatter about the glass's.", "atoms_in_the_cell": {"Ge": 5, "S": 35, "Si": 15, "Te": 45}, "structure": {"method": "A learned potential's quench, last relaxed in r²SCAN+rVV10 by our DFT code.", "cubic_cell_side_angstrom": 14.873, "positions_angstrom": {"Ge": [[5.62, 13.55, 11.86], [11.91, 5.72, 4.69], [3.52, 9.35, 5.08], [0.58, 11.2, 4.83], [7.23, 10.88, 12.36]], "S": [[5.28, 7.13, 1.22], [9.22, 1.57, 8.4], [1.31, 9.13, 4.94], [14.25, 11.49, 2.98], [9.87, 7.14, 13.94], [4.07, 5.33, 10.98], [14.26, 3.98, 0.9], [13.08, 12.64, 12.9], [2.56, 5.45, 14.19], [4.13, 10.36, 6.94], [1.53, 12.8, 11.79], [0.11, 0.16, 2.85], [14.03, 11.87, 6.41], [3.75, 8.27, 13.14], [4.53, 10.14, 3.24], [2.08, 1.76, 0.34], [14.04, 0.68, 14.34], [0.04, 3.56, 12.61], [14.4, 9.77, 12.26], [2.18, 12.67, 4.31], [3.55, 10.31, 10.26], [0.74, 9.43, 8.38], [2.21, 8.1, 1.58], [11.51, 4.13, 13.54], [13.48, 6.73, 13.59], [5.15, 11.66, 12.94], [13.58, 12.02, 9.65], [4.39, 13.7, 9.95], [4.04, 7.21, 4.6], [10.82, 10.0, 11.96], [1.24, 6.91, 11.06], [1.86, 12.8, 8.24], [11.97, 9.89, 0.12], [1.49, 13.05, 0.67], [3.51, 7.39, 8.23]], "Si": [[0.73, 0.15, 0.81], [12.58, 10.57, 13.06], [4.07, 8.12, 2.65], [3.45, 7.23, 0.1], [0.82, 13.03, 2.7], [2.79, 12.31, 10.1], [10.23, 9.24, 13.88], [2.55, 6.02, 9.63], [0.24, 2.52, 14.45], [11.5, 6.18, 12.96], [0.2, 11.48, 8.23], [14.52, 11.8, 11.56], [2.9, 6.47, 12.35], [2.89, 9.41, 8.44], [13.57, 4.64, 13.88]], "Te": [[11.61, 13.69, 1.93], [0.86, 5.68, 4.93], [2.44, 3.72, 3.82], [10.44, 11.35, 5.81], [2.02, 1.6, 5.51], [5.79, 4.36, 7.85], [13.57, 3.77, 4.97], [11.02, 6.48, 10.52], [12.59, 4.47, 9.43], [10.77, 2.34, 4.66], [8.0, 10.04, 14.71], [5.02, 1.98, 8.97], [12.96, 8.05, 5.19], [1.54, 4.31, 8.07], [4.5, 0.95, 6.43], [7.99, 4.93, 4.3], [6.06, 3.36, 0.72], [9.25, 0.92, 13.98], [7.61, 0.24, 3.93], [5.27, 13.97, 0.57], [8.19, 11.15, 4.24], [5.09, 0.83, 13.24], [7.34, 8.98, 10.63], [10.56, 2.7, 10.28], [12.12, 8.16, 7.78], [7.87, 4.96, 9.63], [12.29, 0.65, 10.81], [9.29, 13.41, 0.4], [11.04, 5.99, 2.25], [6.63, 13.03, 5.46], [9.34, 8.2, 7.39], [8.72, 2.54, 1.29], [7.07, 3.06, 11.52], [1.58, 1.92, 9.55], [9.89, 5.11, 6.31], [6.67, 5.02, 13.48], [8.09, 13.11, 11.24], [9.92, 14.24, 7.93], [9.89, 8.37, 2.82], [11.67, 1.55, 2.16], [7.49, 7.6, 4.13], [10.86, 14.12, 5.22], [13.96, 1.13, 8.65], [8.51, 10.57, 8.62], [5.14, 0.74, 2.74]]}}, "density": {"method": "The volume that VASP's r²SCAN+rVV10 gave after the learned potential's quench.", "known_error": "It was about 4% under the measured density in 32 chalcogenide glasses and films.", "g_per_cm3": 3.86}, "thermal_conductivity": {"method": "Calculated by the harmonic theory of Allen and Feldman, in r²SCAN+rVV10 without spin, by our plane-wave PAW DFT code. That relaxed the cell's atoms again at its volume, to 0.003 eV/Å, and found its force constants by perturbation theory, at 300 eV and Γ. They were interpolated to 4×4×4 wavevectors, with the long-ranged forces of the Born charges. A mode's diffusivity sums its couplings to the others by the heat flux, and we gave that sum's delta function a Gaussian's standard deviation of 0.48 meV, which is four spacings of the lower half of the modes. The modes have Bose–Einstein statistics, and the structure is frozen at every temperature. Anharmonicity, the long free paths of sound waves, any electrons' heat and a film's interfaces are left out.", "known_error": "It usually reads low, and it failed its check on changes. For about 35 chalcogenide glasses and films at room temperature, it gave a median of about 0.75 of the measured value, and 0.6 to 1.15 for eight in ten. Most bulk selenides read about 0.7, as did Ge₂Sb₂Te₅, the best-measured film, while one laboratory's films and two Te-rich glasses mostly read high. It followed the changes among bulk Ge–Ga–Se glasses, but among like tellurides it did worse than assuming none. Other temperatures are unchecked, and many such glasses soften or crystallise below 600 K.", "cautions": ["Some of these results are doubtful; see the notes after them."], "at_300_k_w_per_m_k": 0.134, "along_x_y_and_z_at_300_k_w_per_m_k": [0.0977, 0.128, 0.175], "by_temperature_w_per_m_k": {"100 K": 0.113, "150 K": 0.123, "200 K": 0.129, "250 K": 0.132, "300 K": 0.134, "400 K": 0.136, "500 K": 0.137, "600 K": 0.138}, "notes_on_the_results": {"cautions": ["In this cell, some interpolated modes away from Γ are imaginary, and are left out."]}}, "dielectric_response": {"method": "Perturbation theory in r²SCAN+rVV10 by our DFT code, on one shifted k-point, with the ions' part from the harmonic modes at Γ. One soft mode can dominate that part in a cell.", "known_error": "These weren't checked against measurements, and defect levels in a quenched cell's gap can inflate them. In 99 chalcogenide cells the electronic constant was a median 6% above that of a method in VASP, and the static one 9%. In this cell, the program warned that the k-points may be too few for this response.", "electronic_dielectric_constant": 8.33, "static_dielectric_constant": 13.3, "mean_born_charges_e": {"Ge": 2.38, "S": -1.35, "Si": 2.59, "Te": -0.08}}, "notes_on_the_results": {"caution": ["Some or all of this glass's cells have partly unmixed, into domains about as wide as a cell. So the values can depend on the cell's size, and needn't be a uniform glass's. "]}, "run_times": ["r²SCAN+rVV10 relaxation, perturbation theory with a field and Allen–Feldman sums in our DFT code (100 atoms): 852 s on 16 vCPUs (AMD EPYC)."]}